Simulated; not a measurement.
{"reaction": "[Ga(H₂O)₆]³⁺ + H₂NSO₃⁻ ⇌ [Ga(H₂NSO₃)(H₂O)₅]²⁺ + H₂O", "what": "Binding of H₂NSO₃⁻, to give Ga(III) with 1 × sulfamate, at a net charge of +2", "ligand": {"name": "sulfamate", "as_a_neutral_molecule": "H₃NSO₃", "SMILES_without_its_movable_protons,_and_with_its_donors_numbered": "[O-:1]S([NH2:4])(=[O:2])=[O:3]"}, "about": "An equilibrium in water at 25 °C and infinite dilution, of the sort that decides what wet etches, cleans and polishes dissolve and keep in solution. A complex here has one central atom, and is given in its lowest form found, with whatever number of bound waters that has. Ions and ligands are crossed to fill series, so many of these species would really precipitate, polymerise or react further, or form too slowly to be seen, and none of that is considered.", "series": ["Binding of H₂NSO₃⁻, to give M(III) with 1 × sulfamate, at a net charge of +2", "Binding of L, with a charge of −1, to give Ga(III) with 1 × L, at a net charge of +2", "Binding of H₂NSO₃⁻, to give Ga(III) with n × sulfamate, at a net charge of +3 − n"], "method": {"solvent": "There are two models of the water, both inside a continuum. The fuller one gives each solute 12 explicit outer waters, beyond any that are bound to its centre. The other has no outer waters. The continuum has no hydrogen bonds, and hydrates small or highly charged ions too weakly, so without outer waters a reaction that neutralises charge is often too favourable by many powers of ten.", "structures": "The learned potential OrbMol-v2, with a cheap continuum and corrections from DFT, searched the number of bound waters, the donors, the protons' places, the shape and the conformation. The lowest forms were then relaxed in B3LYP-D4 by PySCF, in C-PCM water with SMD's radii, with def2-SVP on H to F, def2-TZVP on heavier atoms (less the main groups' f functions), and diffuse functions on N, chalcogens and halogens. They were ranked by their free energy in ωB97M-V, the main method, less 8 kJ/mol for each bound water, which is our estimate of its gain from outer waters. The lowest was given outer waters, as were any close second and any likely form with one or two more bound waters, which may last only among outer ones. The lowest of those was then taken, by that method and the potential's vibrations, or by DFT's own where those were in doubt. It's used in every method. The model with no outer waters uses the form from which that cluster was begun, which needn't be its own lowest. Except under its clusters, a species is described below as it is with no outer waters.", "outer_waters": "The learned potential searched about 250 arrangements of the outer waters on that form, and B3LYP-D4 relaxed the whole of the likeliest cluster in which the solute keeps its protons and ligands. Its vibrations are from one-sided differences of DFT's forces, less the potential's estimate of their anharmonic error. A solute X has the chemical potential of X(H₂O)₁₂, less that of (H₂O)₁₂ at a twelfth of the liquid's concentration. One minimum so stands for the liquid's many arrangements. Bound waters may come off as it relaxes, which leaves more than 12 outer ones, and those further ones are subtracted at water's own chemical potential. The solute's conformation isn't searched again among the waters, so it may keep an inner hydrogen bond that they would really open. A free ligand, or an ion with only water's ligands, usually has the mean of two or three independent searches. Any CCSD(T) value with outer waters is ωB97M-V's, plus what CCSD(T) changes in the reaction without them, in which each proton is for this counted as H₃O⁺ less H₂O. There is none if a species has another form among the waters.", "free_energies": "All methods share the terms for nuclear motion: a rigid rotor with B3LYP-D4's unscaled harmonic vibrations, from differences of its forces, with Grimme's free-rotor entropy for modes under about 100 cm⁻¹. Small imaginary wavenumbers, which waters' nearly free turns often give, count as real. The terms include the spin's multiplicity and the symmetry number, which for a complex and its clusters is that of its donors on the nearest ideal polyhedron, halved if it's chiral and its ligand isn't. A linear complex has the whole molecule's, if that is larger. Other forms, conformers and orbital degeneracy aren't counted. Solutes are at 1 mol/L, and water is the pure liquid.", "energies": "Final energies are single points by PySCF, in the def2-TZVPD basis with density fitting, in SMD's continuum of water at 25 °C, with SMD18's radii for Br and I and at least 2 Å for each metal. Elements past Kr have def2's scalar-relativistic core potentials, and there is no other relativity, no spin–orbit coupling and no counterpoise correction. The second continuum is C-PCM, with 1.2 times the van der Waals radii (1.32 Å for H, and at least 2.4 Å for metals) and no surface tensions. The values in a vacuum are on the same structures. There most ions with two or more negative charges don't bind their last electrons, which only the basis holds in. CCSD(T) is a composite estimate of its basis limit in a vacuum, with ωB97M-V's solvation energy added: Hartree–Fock in quadruple zeta, MP2's correlation extrapolated from triple and quadruple zeta (both by PySCF), and Psi4's DLPNO-CCSD(T) less its local MP2 in triple zeta, with its normal cut-offs, but for a tight one on pairs and looser ones on triples. The bases are jun-cc-pV(n+d)Z for H, B to F and Al to Cl, cc-pwCVnZ for the d block, and aug-cc-pwCVnZ less its highest diffuse shell for the heavier p block, with core potentials from Cu on. The d block's outer cores and the heavier p block's d shells are correlated, and other cores are frozen. On 14 small reactions of ours, the local approximation was 0.014 eV (0.6% of their mean size) from canonical CCSD(T) on average, and at most 0.04 eV (3%), and bound every complex a little too weakly.", "water": "With outer waters, a water molecule's chemical potential is the step from (H₂O)₁₂ to (H₂O)₁₃, by the means of about 16 searches of each. Without them, it's that of one molecule in the continuum, at 55.34 mol/L.", "properties": "Charges, spins and Wiberg's bond orders are of ωB97M-V's orbitals in SMD, in intrinsic atomic orbitals that are built on the free atoms' Hartree–Fock orbitals. The frontier levels are that calculation's too, where the lowest empty one is often a diffuse state, and the dipole is about the centre of mass.", "tests": "Of 464 species that were searched again with twice the starts, 13 came out over 14 kJ/mol lower with outer waters, which is 2.5 powers of ten in a constant, and 13 as much higher. The largest fall was 25 kJ/mol. Of 925 searches of outer waters on ions that had several, 1 ended over 25 kJ/mol above their middle one, or the lower of two. Such a stray is left out, but wouldn't be noticed in a complex with a ligand, which nearly always has only one. In 189 reactions with no outer waters, ωB97M-V/def2-QZVPPD was 2.9 kJ/mol from the main method on average (4.2% of their free energies' mean size). In 189 reactions with no outer waters, ωB97M-V by Psi4 was 0.9 kJ/mol from the main method on average (1.3% of their free energies' mean size).", "runs": "The runs below include those on rival forms, whose warnings needn't apply to the forms that are used."}, "results": [{"model": "with 12 outer waters", "equation": "[Ga(H₂O)₆]³⁺ + H₂NSO₃⁻ ⇌ [Ga(H₂NSO₃)(H₂O)₅]²⁺ + H₂O", "known_error": "Against 553 binding constants that were measured, or follow from measured constants, ωB97M-V's values with 12 outer waters were 2.5 powers of ten off on average (50% of their mean size), with a mean error of +1.8. The other methods' average misses were: PBE0-D3(BJ) 3.3, r²SCAN-D4 2.9, CCSD(T) 2.5 (on 131). Between like-charged cases that differ only in the ion or the ligand, the 2741 changes were off by 67% of their measured mean size, and 92% of the 1754 of a power of ten or more had the right sign. Within one oxidation state, the 2708 changes were off by 67% of their measured mean size, and 92% of the 1736 of a power of ten or more had the right sign. The check of ωB97M-V, whose marks were 2 powers of ten, 50% and 85%, was missed. For the 270 with a ligand that we class, like this one, as binding by one donor, the mean error was +0.3, with a standard deviation of 1.9. For the 51 with this case's charges, the mean error was +0.3, with a standard deviation of 2.1. For the 7 with this ion, the mean error was +3.3, with a standard deviation of 3.2. Too few have this ligand to give an error for those.", "scatter": "Independent searches of one solute's outer waters scatter by about 6 kJ/mol, which here is a standard deviation of about 1.3 in the value.", "log₁₀ K of binding": {"ωB97M-V": -1.4, "PBE0-D3(BJ)": -0.1, "r²SCAN-D4": -0.6, "CCSD(T)": -0.9}, "agreement": "The 4 methods agree in sign, and span 1.3, or 93% of ωB97M-V's value. They share the structures and the model of the water, whose errors aren't in that spread."}, {"model": "with no outer waters", "equation": "[Ga(H₂O)₆]³⁺ + H₂NSO₃⁻ ⇌ [Ga(H₂NSO₃)(H₂O)₅]²⁺ + H₂O", "known_error": "Against 553 binding constants that were measured, or follow from measured constants, ωB97M-V's values with no outer waters were 9.3 powers of ten off on average (185% of their mean size), with a mean error of +9.3. The other methods' average misses were: PBE0-D3(BJ) 10.0, r²SCAN-D4 10.1, LC-ωPBE-D3(BJ) 10.4, CCSD(T) 9.1 (on 188). Between like-charged cases that differ only in the ion or the ligand, the 2741 changes were off by 121% of their measured mean size, and 93% of the 1754 of a power of ten or more had the right sign. Within one oxidation state, the 2708 changes were off by 120% of their measured mean size, and 93% of the 1736 of a power of ten or more had the right sign. The check of ωB97M-V, whose marks were 2 powers of ten, 50% and 85%, was missed. For the 270 with a ligand that we class, like this one, as binding by one donor, the mean error was +6.9, with a standard deviation of 5.1. For the 51 with this case's charges, the mean error was +10.5, with a standard deviation of 5.4. For the 7 with this ion, the mean error was +16.2, with a standard deviation of 8.6. Too few have this ligand to give an error for those.", "log₁₀ K of binding": {"ωB97M-V": 4.1, "PBE0-D3(BJ)": 5.1, "r²SCAN-D4": 5.1, "LC-ωPBE-D3(BJ)": 4.4, "CCSD(T)": 4.6}, "agreement": "The 5 methods agree in sign, and span 1.0, or 24% of ωB97M-V's value. They share the structures and the model of the water, whose errors aren't in that spread.", "in_another_continuum": {"ωB97M-V in C-PCM": 11.8}}], "free_energy's_parts_kJ_per_mol": {"ωB97M-V energy in a vacuum": -1288.1, "ωB97M-V SMD solvation": 1241.3, "B3LYP-D4 nuclear motion, with spin and symmetry": 23.4, "total with no outer waters": -23.4, "ωB97M-V change to the model with outer waters": 31.5, "total with 12 outer waters": 8.2}, "species": [{"species": "[Ga(H₂O)₆]³⁺", "spin": "singlet", "coordination_number": 6, "shape": "octahedral", "bonds_to_the_centre": [{"donor": "H₂O", "B3LYP-D4_lengths_Å": [1.991, 1.992, 1.993, 1.997, 1.997, 1.997], "ωB97M-V_bond_orders": [0.4, 0.4, 0.4, 0.41, 0.41, 0.41]}], "ωB97M-V_charges_e": {"Ga": 1.45, "H₂O, on average": 0.26}, "most_positive_proton": {"on": "O", "ωB97M-V_charge_e": 0.459, "B3LYP-D4_bond_length_Å": 0.974}, "ωB97M-V_levels_eV": {"highest filled": -13.334, "lowest empty": 0.024}, "ωB97M-V_dipole_D": 5.44, "ωB97M-V_SMD_solvation_energy_kJ_per_mol": -2002.0, "CCSD_T1_diagnostic": 0.0099, "B3LYP-D4_zero_point_energy_kJ_per_mol": 399.4, "symmetry_number": 24, "searched": {"relaxations by the learned potential": 264, "constitutions ranked by DFT": 7, "forms that DFT began to relax": 4}, "its_clusters_with_outer_waters": [{"hydrogen_bonds_given_to_the_outer_waters": 12, "hydrogen_bonds_taken_from_them": 1, "ωB97M-V_charge_on_them_e": 1.03, "B3LYP-D4_bonds_to_the_centre_Å": {"H₂O": [1.981, 1.985, 1.989, 1.994, 2.031, 2.034]}, "ωB97M-V_chemical_potential_less_that_with_no_outer_waters_kJ_per_mol": -91.6}, {"hydrogen_bonds_given_to_the_outer_waters": 12, "hydrogen_bonds_taken_from_them": 2, "ωB97M-V_charge_on_them_e": 1.04, "B3LYP-D4_bonds_to_the_centre_Å": {"H₂O": [1.981, 1.982, 1.991, 1.997, 2.013, 2.026]}, "ωB97M-V_chemical_potential_less_that_with_no_outer_waters_kJ_per_mol": -92.7}, {"hydrogen_bonds_given_to_the_outer_waters": 12, "hydrogen_bonds_taken_from_them": 1, "ωB97M-V_charge_on_them_e": 1.04, "B3LYP-D4_bonds_to_the_centre_Å": {"H₂O": [1.988, 1.988, 1.991, 1.993, 2.008, 2.031]}, "ωB97M-V_chemical_potential_less_that_with_no_outer_waters_kJ_per_mol": -103.5}]}, {"species": "H₂NSO₃⁻", "spin": "singlet", "most_positive_proton": {"on": "N", "ωB97M-V_charge_e": 0.327, "B3LYP-D4_bond_length_Å": 1.023}, "ωB97M-V_most_negative_donor's_charge_e": -1.08, "ωB97M-V_levels_eV": {"highest filled": -9.889, "lowest empty": 1.047}, "ωB97M-V_dipole_D": 5.49, "ωB97M-V_SMD_solvation_energy_kJ_per_mol": -295.9, "CCSD_T1_diagnostic": 0.0154, "B3LYP-D4_zero_point_energy_kJ_per_mol": 103.3, "symmetry_number": 1, "searched": {"relaxations by the learned potential": 176, "constitutions ranked by DFT": 1, "forms that DFT began to relax": 1}, "its_clusters_with_outer_waters": [{"hydrogen_bonds_given_to_the_outer_waters": 2, "hydrogen_bonds_taken_from_them": 6, "ωB97M-V_charge_on_them_e": -0.24, "ωB97M-V_chemical_potential_less_that_with_no_outer_waters_kJ_per_mol": 7.6}, {"hydrogen_bonds_given_to_the_outer_waters": 2, "hydrogen_bonds_taken_from_them": 6, "ωB97M-V_charge_on_them_e": -0.25, "ωB97M-V_chemical_potential_less_that_with_no_outer_waters_kJ_per_mol": 9.0}, {"hydrogen_bonds_given_to_the_outer_waters": 2, "hydrogen_bonds_taken_from_them": 7, "ωB97M-V_charge_on_them_e": -0.27, "ωB97M-V_chemical_potential_less_that_with_no_outer_waters_kJ_per_mol": 6.2}]}, {"species": "[Ga(H₂NSO₃)(H₂O)₅]²⁺", "spin": "singlet", "coordination_number": 6, "shape": "octahedral", "opposite_each_other": ["H₂O and H₂O", "H₂O and H₂O", "H₂O and sulfuryl O of H₂NSO₃"], "bonds_to_the_centre": [{"donor": "sulfuryl O of H₂NSO₃", "B3LYP-D4_lengths_Å": [1.977], "ωB97M-V_bond_orders": [0.46]}, {"donor": "H₂O", "B3LYP-D4_lengths_Å": [1.993, 1.998, 2.0, 2.003, 2.007], "ωB97M-V_bond_orders": [0.41, 0.4, 0.4, 0.4, 0.4]}], "ωB97M-V_charges_e": {"Ga": 1.39, "H₂NSO₃": -0.54, "H₂O, on average": 0.23}, "most_positive_proton": {"on": "O", "ωB97M-V_charge_e": 0.458, "B3LYP-D4_bond_length_Å": 0.974}, "ωB97M-V_levels_eV": {"highest filled": -11.201, "lowest empty": 0.175}, "ωB97M-V_dipole_D": 21.47, "ωB97M-V_SMD_solvation_energy_kJ_per_mol": -1025.7, "CCSD_T1_diagnostic": 0.0128, "B3LYP-D4_zero_point_energy_kJ_per_mol": 445.4, "symmetry_number": 4, "searched": {"relaxations by the learned potential": 440, "constitutions ranked by DFT": 26, "forms that DFT began to relax": 12}, "other_forms": [{"form": "[Ga(H₂NSO₃)(H₂O)₅]²⁺", "spin": "singlet", "shape": "octahedral", "donors": {"amide N of H₂NSO₃": 1, "H₂O": 5}, "free_energy_above_it_with_no_outer_waters_kJ_per_mol": {"ωB97M-V": 7.9, "PBE0-D3(BJ)": 3.6, "r²SCAN-D4": 4.6, "LC-ωPBE-D3(BJ)": 5.4}}], "B3LYP-D4_harmonic_wavenumbers_cm⁻¹": "47 96 104 120 127 147 157 168 176 186 196 199 211 215 219 259 305 311 344 377 397 408 423 434 444 485 486 499 505 541 555 594 652 743 745 752 755 763 860 898 978 994 1094 1156 1274 1541 1588 1590 1591 1594 1612 3126 3435 3454 3544 3710 3712 3716 3750 3754 3782 3786 3786", "B3LYP-D4_atoms_Å": "Ga 0.000 0.000 0.000; O 0.839 -1.318 1.212; S 0.921 -2.817 1.086; N -0.671 -3.267 1.282; O 1.753 -3.350 2.131; O 1.249 -3.209 -0.274; H -0.819 -4.231 0.964; H -0.963 -3.183 2.263; O 0.741 -0.898 -1.636; O -0.803 0.923 1.585; O -1.654 -1.108 -0.099; O 1.654 1.109 0.182; O -0.741 1.395 -1.224; H 1.032 -1.820 -1.432; H 1.499 -0.446 -2.048; H -0.481 1.819 1.790; H -1.776 0.955 1.622; H -1.530 -1.999 0.344; H -2.006 -1.270 -0.991; H 2.183 0.977 0.989; H 1.562 2.071 0.054; H -1.488 1.921 -0.887; H -0.975 1.117 -2.128", "forms_compared_with_outer_waters": {"about": "Each is from its own search, and as DFT left it. Their free energies are by ωB97M-V and the learned potential's vibrations, and are unsure by about 10 kJ/mol. ", "forms": [{"form": "[Ga(H₂NSO₃)(H₂O)₅]²⁺", "spin": "singlet", "shape": "octahedral", "donors": {"sulfuryl O of H₂NSO₃": 1, "H₂O": 5}, "free_energy_kJ_per_mol": 0}, {"form": "[Ga(H₂NSO₃)(H₂O)₅]²⁺", "spin": "singlet", "shape": "octahedral", "donors": {"amide N of H₂NSO₃": 1, "H₂O": 5}, "free_energy_kJ_per_mol": 2}]}, "its_clusters_with_outer_waters": [{"hydrogen_bonds_given_to_the_outer_waters": 9, "hydrogen_bonds_taken_from_them": 3, "ωB97M-V_charge_on_them_e": 0.76, "B3LYP-D4_bonds_to_the_centre_Å": {"sulfuryl O of H₂NSO₃": [2.015], "H₂O": [1.976, 1.977, 2.002, 2.002, 2.017]}, "ωB97M-V_chemical_potential_less_that_with_no_outer_waters_kJ_per_mol": -65.8}], "the_first_cluster's_B3LYP-D4_atoms_Å": "Ga 0.000 0.000 0.000; O 0.293 -1.730 0.991; S -0.254 -3.101 0.740; N -1.866 -2.893 1.067; O 0.351 -4.050 1.646; O -0.190 -3.454 -0.671; H -2.405 -3.728 0.823; H -1.998 -2.635 2.065; O 0.251 -0.931 -1.754; O -0.271 0.867 1.783; O -1.971 -0.407 -0.134; O 1.949 0.295 0.129; O -0.312 1.725 -0.915; H 0.099 -1.896 -1.654; H 1.147 -0.822 -2.218; H 0.087 1.799 1.882; H -1.232 0.898 2.062; H -2.177 -1.324 0.193; H -2.303 -0.325 -1.083; H 2.395 0.072 1.005; H 2.258 1.183 -0.194; H -0.930 2.377 -0.452; H -0.525 1.713 -1.894; O -2.684 -0.144 -2.650; H -3.518 0.327 -2.800; H -1.992 0.421 -3.054; O -0.653 1.685 -3.531; H -1.076 2.483 -3.885; H 0.311 1.789 -3.726; O 2.086 1.979 -3.659; H 2.562 2.460 -4.354; H 2.319 2.415 -2.808; O 2.300 2.707 -0.998; H 1.322 2.673 -0.960; H 2.557 3.411 -0.360; O -1.969 -1.712 3.727; H -2.361 -0.889 3.370; H -1.032 -1.476 3.882; O 2.754 4.492 1.063; H 2.714 5.449 0.909; H 3.562 4.352 1.583; O -2.840 0.659 2.376; H -3.419 1.389 2.646; H -3.088 0.432 1.462; O 2.477 -0.647 -3.060; H 2.445 0.301 -3.342; H 3.255 -0.717 -2.485; O 0.454 3.391 2.115; H 0.391 3.670 3.041; H 1.289 3.790 1.767; O -1.706 3.502 0.387; H -2.466 3.107 0.843; H -1.022 3.617 1.087; O 0.744 -0.663 3.886; H 0.790 -0.123 4.689; H 0.385 -0.065 3.192; O 3.080 -0.453 2.378; H 2.345 -0.577 3.025; H 3.670 0.200 2.784"}], "run_times": ["a search by a learned potential (OrbMol-v2, with a cheap continuum), with single points by B3LYP-D4 in C-PCM water in PySCF, 3 runs (3 to 22 atoms): 18 to 231 s each on 8 vCPUs (AMD EPYC).", "relaxation of the likeliest forms by B3LYP-D4 in C-PCM water, in PySCF, 3 runs (19 to 23 atoms): 287 to 895 s each on 8 vCPUs (AMD EPYC).", "a search by a learned potential (OrbMol-v2, with a cheap continuum), with single points and forces by B3LYP-D4 in C-PCM water in PySCF (22 atoms): 124 s on 8 vCPUs (Intel Xeon).", "relaxation of the likeliest forms by B3LYP-D4 in C-PCM water, in PySCF, 2 runs (3 to 7 atoms): 17 to 68 s each on 4 vCPUs (AMD EPYC).", "vibrations by B3LYP-D4 in C-PCM water, in PySCF, 2 runs (3 to 7 atoms): 5 to 59 s each on 4 vCPUs (AMD EPYC).", "def2-TZVPD single points in PySCF, in four functionals in SMD water, and in ωB97M-V also in C-PCM and a vacuum, 9 runs (3 to 23 atoms): 11 to 1,354 s each on 4 vCPUs (AMD EPYC, Intel Xeon).", "vibrations by B3LYP-D4 in C-PCM water, in PySCF, 3 runs (19 to 23 atoms): 291 to 704 s each on 16 vCPUs (AMD EPYC, Intel Xeon).", "a search of outer waters by a learned potential (OrbMol-v2, with a cheap continuum), 8 runs (43 to 59 atoms): 357 to 2,216 s each on 32 vCPUs (AMD EPYC, Intel Xeon).", "relaxation with outer waters by B3LYP-D4 in C-PCM water, in PySCF, 8 runs (43 to 59 atoms): 400 to 1,051 s each on 16 vCPUs (AMD EPYC, Intel Xeon).", "vibrations with outer waters by B3LYP-D4 in C-PCM water, in PySCF, 12 runs (43 to 59 atoms): 1,380 to 3,258 s each on 32 vCPUs (AMD EPYC, Intel Xeon).", "def2-TZVPD single points in PySCF, in three functionals in SMD water, 6 runs (43 to 55 atoms): 456 to 1,044 s each on 16 vCPUs (AMD EPYC).", "a search by a learned potential (OrbMol-v2, with a cheap continuum), with single points by B3LYP-D4 in C-PCM water in PySCF (23 atoms): 361 s on 16 vCPUs (AMD EPYC).", "a search by a learned potential (OrbMol-v2, with a cheap continuum), with single points and forces by B3LYP-D4 in C-PCM water in PySCF (23 atoms): 517 s on 16 vCPUs (AMD EPYC).", "def2-TZVPD single points in PySCF, in three functionals in SMD water, 2 runs (59 atoms): 996 to 1,060 s each on 32 vCPUs (AMD EPYC, Intel Xeon)."]}